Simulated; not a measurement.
{"title": "Sb dissolved in NiAl", "series": ["Guests in NiAl, on the Al site", "Guests in NiAl, on the Ni site", "Sb in intermetallic compounds, on a host atom's site"], "method": "Plane-wave PAW DFT in our DFT code, in a neutral periodic cell of the ideal crystal, of fixed size, at 0 K, with no zero-point energy or spin–orbit coupling. The learned potential PET-OMat-S 1.0 proposed starting structures, and gives none of the values. r²SCAN relaxed them with quicker settings: a 2×2×2 k-mesh, a smearing of 0.2 eV, coarser grids, larger cores for a host's late metals, and plane waves that fade out around 390 eV. r²SCAN's energies are single points at those structures, on a 6×6×6 mesh (interpolated from a coarser one) with that cutoff at 510 eV and a search for lower electronic and magnetic states, and are extrapolated from a smearing of 0.1 eV to none. PBEsol, RPBE and optB86b-vdW gave single points on the coarse mesh, with spin only where r²SCAN has moments and with those structures stretched to each one's own lattice, and take r²SCAN's correction for the mesh.", "definitions": "A solution energy is that of putting one guest atom in the crystal, and is positive where that costs energy. The guest comes from rhombohedral Sb. A removed host atom goes to a reservoir at either of two limits. Each is where the host meets that pure element (face-centred cubic Ni; face-centred cubic Al) or, if that comes first, where the other element's vacancies cost nothing. Each method has its own limits, which are named as in r²SCAN. These are outer bounds, which ignore antisites, the host's other compounds and any that the guest would form. A relaxation volume is by how much the defect would swell a free crystal, from the cell's pressure. The strain energy is roughly what that swelling would take off the solution energy, and hasn't been taken off. A route's highest saddle includes the making of any vacancy, and so is its activation energy in equilibrium, along its easiest direction. Routes and sites that aren't listed aren't compared, and may be lower.", "known_errors": "These solution energies haven't been checked against measurements. In compounds, activation energies were on average 51% off the measured ones, and 9 of 10 were too high. That misses our mark for the values. In tests, a final mesh 1.6 times as dense moved 9 solution energies by 0.03 eV on average (0.9% of their size, and 0.06 eV at most). Cells of twice the size moved 15 solution energies by 0.05 eV on average (1.4% of their size, and 0.19 eV at most). VASP in our DFT code's place moved 9 solution energies by 0.01 eV on average (0.3% of their size, and 0.03 eV at most).", "doubts": ["Some of these results are doubtful; see the notes after them."], "host": {"name": "NiAl", "structure": "CsCl type", "space_group": "Pm-3m (221)", "r²SCAN lattice constants, Å": [2.864, 2.864, 2.864], "r²SCAN bulk modulus, GPa": 176, "supercell": "108 sites, at least 12.15 Å from their images", "formation energy, eV per atom": {"r²SCAN": -0.67, "PBEsol": -0.67, "RPBE": -0.64, "optB86b-vdW": -0.66}, "r²SCAN mean Bader charges, e": {"Ni": -1.94, "Al": 1.94}, "r²SCAN chemical potentials, in eV from the pure elements'": {"Ni-rich": {"Ni": 0.0, "Al": -1.35}, "Al-rich (where Ni vacancies cost nothing)": {"Ni": -1.06, "Al": -0.29}}}, "sites": {"on the Ni site": {"solution energy, eV": {"against pure Ni": {"r²SCAN": 4.28, "PBEsol": 3.95, "RPBE": 3.87, "optB86b-vdW": 4.04}, "Ni-rich": {"r²SCAN": 4.28, "PBEsol": 3.95, "RPBE": 3.87, "optB86b-vdW": 4.04}, "Al-rich (where Ni vacancies cost nothing)": {"r²SCAN": 3.22, "PBEsol": 2.84, "RPBE": 2.83, "optB86b-vdW": 2.98}}, "agreement": "r²SCAN, PBEsol, RPBE and optB86b-vdW put its value against pure Ni from 3.87 to 4.28 eV, a spread of 10% of r²SCAN's value.", "in r²SCAN": {"guest's nearest atoms' distances, Å": {"Al": [2.68, 2.68, 2.68, 2.68, 2.68, 2.68, 2.68, 2.69], "Ni": [2.84, 2.84, 2.84, 2.84, 2.85, 2.85]}, "guest's Bader charge, e": -1.49, "guest's Bader volume, Å³": 23.7, "guest's moment, μB": 0.0, "relaxation volume, Å³": 15.9, "those distances in the perfect crystal, Å": {"Al": [2.48, 2.48, 2.48, 2.48, 2.48, 2.48, 2.48, 2.48], "Ni": [2.86, 2.86, 2.86, 2.86, 2.86, 2.86]}, "guest's distance from the site, Å": 0.0, "largest move of a host atom, Å": 0.2, "strain energy of the fixed cell, eV": 0.11, "atoms around the guest (x y z from it, Å)": "Al -1.55 -1.55 -1.55; Al -1.55 -1.55 1.55; Al -1.55 1.55 -1.55; Al 1.55 -1.55 -1.55; Al 1.55 -1.55 1.55; Al 1.55 1.55 1.55; Al -1.55 1.55 1.55; Al 1.55 1.55 -1.55; Ni 0.00 0.00 -2.84; Ni -2.84 0.00 0.00; Ni 0.00 0.00 2.84; Ni 2.84 0.00 0.00; Ni 0.00 2.85 0.00; Ni 0.00 -2.85 0.00"}}, "on the Al site": {"solution energy, eV": {"against pure Al": {"r²SCAN": 2.19, "PBEsol": 1.88, "RPBE": 2.01, "optB86b-vdW": 2.05}, "Ni-rich": {"r²SCAN": 0.84, "PBEsol": 0.54, "RPBE": 0.74, "optB86b-vdW": 0.73}, "Al-rich (where Ni vacancies cost nothing)": {"r²SCAN": 1.9, "PBEsol": 1.66, "RPBE": 1.78, "optB86b-vdW": 1.8}}, "agreement": "r²SCAN, PBEsol, RPBE and optB86b-vdW put its value against pure Al from 1.88 to 2.19 eV, a spread of 14% of r²SCAN's value.", "in r²SCAN": {"guest's nearest atoms' distances, Å": {"Ni": [2.54, 2.54, 2.54, 2.54, 2.54, 2.54, 2.54, 2.54], "Al": [2.93, 2.93, 2.93, 2.93, 2.93, 2.93]}, "guest's Bader charge, e": -0.2, "guest's Bader volume, Å³": 17.9, "guest's moment, μB": 0.0, "relaxation volume, Å³": 7.9, "those distances in the perfect crystal, Å": {"Ni": [2.48, 2.48, 2.48, 2.48, 2.48, 2.48, 2.48, 2.48], "Al": [2.86, 2.86, 2.86, 2.86, 2.86, 2.86]}, "guest's distance from the site, Å": 0.0, "largest move of a host atom, Å": 0.07, "strain energy of the fixed cell, eV": 0.03, "atoms around the guest (x y z from it, Å)": "Ni 1.47 1.47 1.47; Ni -1.47 -1.47 -1.47; Ni -1.47 -1.47 1.47; Ni 1.47 -1.46 1.47; Ni -1.47 1.47 -1.47; Ni 1.47 1.47 -1.47; Ni 1.47 -1.47 -1.47; Ni -1.47 1.47 1.47; Al 0.00 -2.93 0.00; Al 0.00 2.93 0.00; Al -2.93 0.00 0.00; Al 2.93 0.00 0.00; Al 0.00 0.00 -2.93; Al 0.00 0.00 2.93"}}}, "compared": {"Ni-rich": {"lowest of these sites": {"r²SCAN": "Al site", "PBEsol": "Al site", "RPBE": "Al site", "optB86b-vdW": "Al site"}, "each route's highest saddle over the guest on its lowest site, eV": {"by Ni vacancies": {"r²SCAN": 6.33, "PBEsol": 6.36, "RPBE": 5.84, "optB86b-vdW": 6.1}, "by Al vacancies": {"r²SCAN": 2.64, "PBEsol": 2.49, "RPBE": 2.18, "optB86b-vdW": 2.24}}, "lowest of these routes": {"r²SCAN": "by Al vacancies", "PBEsol": "by Al vacancies", "RPBE": "by Al vacancies", "optB86b-vdW": "by Al vacancies"}}, "Al-rich (where Ni vacancies cost nothing)": {"lowest of these sites": {"r²SCAN": "Al site", "PBEsol": "Al site", "RPBE": "Al site", "optB86b-vdW": "Al site"}, "each route's highest saddle over the guest on its lowest site, eV": {"by Ni vacancies": {"r²SCAN": 3.16, "PBEsol": 3.0, "RPBE": 2.71, "optB86b-vdW": 2.91}, "by Al vacancies": {"r²SCAN": 3.7, "PBEsol": 3.61, "RPBE": 3.22, "optB86b-vdW": 3.31}}, "lowest of these routes": {"r²SCAN": "by Ni vacancies", "PBEsol": "by Ni vacancies", "RPBE": "by Ni vacancies", "optB86b-vdW": "by Ni vacancies"}}}, "notes_on_the_results": {"doubts": ["In r²SCAN the guest and a vacancy on the Ni sites still attract by 0.23 eV when 4.96 Å apart. If that comes from the cell's size, that site's solution, binding and activation energies are off by up to as much.", "The route by Ni vacancies has doubts, which its own record lists.", "The route by Al vacancies has doubts, which its own record lists."]}, "run_times": ["r²SCAN relaxation of the perfect supercell, in our DFT code (108 atoms): 32 s on 16 vCPUs (AMD EPYC).", "r²SCAN single points at the full cutoff, on the fine mesh with a search for lower electronic states, and on the coarse mesh, in our DFT code (108 atoms): 1,017 s on 16 vCPUs (AMD EPYC).", "single points in PBEsol, RPBE, optB86b-vdW, in our DFT code (108 atoms): 93 s on 8 vCPUs (AMD EPYC).", "relaxations of a reference crystal or molecule in each functional, in our DFT code, 8 runs (1 to 6 atoms): 6 to 54 s each on 8 vCPUs (AMD EPYC, Intel Xeon).", "a search for single sites' forms with the learned potential PET-OMat-S 1.0, which only proposes structures, 2 runs (108 atoms): 56 to 66 s each on 4 vCPUs (AMD EPYC).", "r²SCAN relaxations of one site, in our DFT code, 2 runs (108 atoms): 47 to 61 s each on 8 vCPUs (Intel Xeon 6975P-C).", "r²SCAN single points at the full cutoff, on the fine mesh with a search for lower electronic states, and on the coarse mesh, in our DFT code, 2 runs (108 atoms): 51 to 52 s each on one H100.", "single points in PBEsol, RPBE, optB86b-vdW, in our DFT code, 2 runs (108 atoms): 10 s each on one H100."]}